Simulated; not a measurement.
{"formula": "Fe2(SeO3)3", "space_group": "P6_3/m", "property": "relaxed structure and ground state", "method": {"name": "vdW-DF-cx", "program": "VASP 6.6.1", "in_general": "The crystal is relaxed with density functional theory in VASP, a plane-wave PAW code, using vdW-DF-cx, a nonlocal van der Waals functional, with spin. DFT starts from a learned potential's guess (PET-MAD or PET-OMat) where that lies near the starting structure, and from the starting structure too where the guess goes far. A few collinear magnetic orders are tried wherever a moment survives, and the relaxation keeps the starting symmetry unless such an order lowers it. All this is at 0 K, for perfectly ordered crystals, without zero-point energy, spin–orbit coupling or a Hubbard U. VASP gives the energies, forces and stresses, and our own optimiser moves the atoms and the cell, with the stress corrected for the finite cutoff.", "caveats": ["This functional's exchange is a GGA's, which makes a magnetic insulator's gap far too narrow, or closes it. In our test rev-vdW-DF2 gave NiCl₂ 1.0 eV, where HSE06 gave 4.2."]}, "notes": ["This functional's exchange is a GGA's, which makes a magnetic insulator's gap far too narrow, or closes it. In our test rev-vdW-DF2 gave NiCl₂ 1.0 eV, where HSE06 gave 4.2."], "caution": "Some of these results are doubtful; see the notes after them.", "values": {"volume_Å3_per_atom": 14.01, "density_g_per_cm3": 4.17, "formation_energy_eV_per_atom": -0.952, "band_gap_eV": 1.09, "least_direct_gap_eV": 1.12, "magnetic_order": "antiferromagnetic", "net_spin_moment_μB_per_formula_unit": 0.0, "largest_atomic_spin_moment_μB": 3.63}, "structure": {"cell": {"a": 7.852, "c": 7.349}, "sites": [["Fe", "4f", "1/3", "2/3", 0.0458], ["Se", "6h", 0.3012, 0.0323, 0.25], ["O", "6h", 0.1154, 0.5251, 0.25], ["O", "12i", 0.1873, 0.7726, 0.5691]], "relaxed_in": "vdW-DF-cx", "starting_structure": "a measured one from the Crystallography Open Database", "before_relaxation": {"space_group": "P6_3/m", "cell": {"a": 7.872, "c": 7.326}, "sites": [["Fe", "4f", "1/3", "2/3", 0.0461], ["Se", "6h", 0.3037, 0.0338, 0.25], ["O", "6h", 0.1197, 0.5204, 0.25], ["O", "12i", 0.1794, 0.7627, 0.5707]]}}, "measured": ["Measured at an unlisted temperature: a = 7.872 Å and c = 7.326 Å (Kovrugin et al., The Journal of Physical Chemistry C, 2016; COD 1542288). The relaxed volume is 0.2% smaller. In the measured cell, the relaxed fractional coordinates put every atom within 0.08 Å of its measured place."], "notes_on_the_results": {"notes": ["Relaxed Fe₂(SeO₃)₃: space group P6_3/m, 28 atoms in the primitive cell, 14.01 Å³ per atom, 4.17 g/cm³", "Neighbours: Fe has 6 O (3 at 1.92 and 3 at 2.12 Å) [FeO₆ octahedron, uneven bonds, angles 76 to 102°]. Se has 3 O (2 at 1.72 and 1 at 1.75 Å) [SeO₃ trigonal pyramid]. O1 has 1 Se at 1.75 Å and 2 Fe at 2.12 Å. O2 has 1 Se at 1.72 Å and 1 Fe at 1.92 Å (Se–O–Fe 141°). The shortest Fe–Fe distance is 3.00 Å.", "Formation energy: −0.952 eV per atom, from ferromagnetic bcc Fe (space group Im-3m), trigonal Se (space group P3_121) and O₂ molecules.", "Magnetism: undecided, since the states that were compared may fill their orbitals differently. The results here are for the one that ends lowest, which is antiferromagnetic, with no net moment. Spins are opposed in all of the Fe–Fe pairs at 3.00 Å and in all at 4.35 Å. The spins form alternating (111) layers, 1.7 Å apart. The moments within atomic spheres, whose radii are about 0.4 of each atom's shortest bond and so grow with it, are Fe ±3.63, O2 ±0.10 μB.", "This is the lowest state found from 22 collinear starts. On one structure close to the final one, rougher runs with fewer k-points give the states these energies in meV per Fe, by the share of Fe–Fe pairs that are opposed: this order (all at 3.00 Å and none at 4.58 Å), −74; all at 3.00 Å and 1/3 at 4.58 Å, −69; all at 3.00 Å and all at 4.58 Å, −57; none at 3.00 Å and all at 4.58 Å, −44; parallel, 0. With each relaxed and with the full k-points, this state lies 76 meV per Fe below parallel spins.", "The starting symmetry leaves electrons in a partly filled degenerate level, which this order's lower symmetry splits. Parallel spins weren't found with it split alike, so the difference between the two isn't a coupling of spins alone, and isn't counted as one.", "Band gap (vdW-DF-cx): 1.09 eV, indirect, from a point near k = (0.33, 0.33, 0.11) to Γ. The least direct gap is 1.12 eV, at a point near k = (0.33, 0.33, 0.28). Here k is in the reciprocal axes of the conventional cell."]}, "run_times": {"this_calculation": ["The learned potential PET-OMat, first guess at the structure, which DFT may not use (28 atoms): 10 s on 4 vCPUs (AMD EPYC).", "VASP, vdW-DF-cx single point, 28 runs: from 72 s (28 atoms, 4×4×4 k-mesh, light settings) to 5.2 h (56 atoms, 32 k-points, spin-polarised, light settings) on 32 vCPUs, summing to 13 h.", "The learned potential PET-OMat, finite-difference Hessian to precondition DFT's relaxation, 8 runs (28 atoms): 8 to 13 s each on 4 vCPUs, summing to 87 s.", "VASP, vdW-DF-cx relaxation, 8 runs (28 atoms, spin-polarised): from 11 min (80 k-points, 3 steps) to 49 min (36 k-points, 15 steps) on 32 vCPUs, summing to 3.4 h.", "VASP, vdW-DF-cx single point with band energies (28 atoms, 4×4×4 k-mesh, bands at 140 k-points, spin-polarised): 30 min on 32 vCPUs (AMD EPYC).", "Together these used 533 vCPU-hours."]}}